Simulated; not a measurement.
{"formula": "Sr4Ca3Sn3N2", "space_group": "Cmmm", "property": "electric field gradients and quadrupole couplings", "method": {"name": "r²SCAN", "program": "dft", "known_error": "In our tests on 74 crystals, 83 quadrupole couplings of various elements lay typically 10% from the measured ones, and within 25% four times in five, though small ones can be far off."}, "notes": ["The gradients are for atoms at rest. Vzz is the tensor's principal value of largest size. A coupling is the size of eQVzz/h, for the isotope's tabulated quadrupole moment Q (Stone, IAEA, INDC(NDS)-0833, 2021). A site's number counts its element's sites in the structure's order.", "Spin–orbit coupling is left out, which can move the gradients at and beside Sn. In our tests it moved some heavy elements' by next to nothing, and Bi's in Bi₂Se₃ by over half."], "structure": {"cell": {"a": 5.144, "b": 25.248, "c": 5.016}, "sites": [["Sr", "4i", 0, 0.1961, 0], ["Sr", "4i", 0, 0.4045, 0], ["Ca", "2a", 0, 0, 0], ["Ca", "4j", 0, 0.0887, 0.5], ["Sn", "2c", 0.5, 0, 0.5], ["Sn", "4j", 0, 0.2899, 0.5], ["N", "4i", 0, 0.0984, 0]], "relaxed_in": "r²SCAN", "starting_structure": "a calculated one from the Open Quantum Materials Database"}, "values": {"sites": {"Sr1": {"Vzz_1e21_V_per_m2": -9.82, "asymmetry": 0.27, "isotope": "87Sr", "quadrupole_coupling_size_MHz": 72.4, "highest_NQR_line_MHz": 12.0}, "Sr2": {"Vzz_1e21_V_per_m2": -18.3, "asymmetry": 0.04, "isotope": "87Sr", "quadrupole_coupling_size_MHz": 135, "highest_NQR_line_MHz": 22.5}, "Ca1": {"Vzz_1e21_V_per_m2": -7.8, "asymmetry": 0.05, "isotope": "43Ca", "quadrupole_coupling_size_MHz": 7.7, "highest_NQR_line_MHz": 1.65}, "Ca2": {"Vzz_1e21_V_per_m2": -7.66, "asymmetry": 0.16, "isotope": "43Ca", "quadrupole_coupling_size_MHz": 7.56, "highest_NQR_line_MHz": 1.62}, "Sn1": {"Vzz_1e21_V_per_m2": -4.06, "asymmetry": 0.28}, "Sn2": {"Vzz_1e21_V_per_m2": -29.7, "asymmetry": 0.41}, "N": {"Vzz_1e21_V_per_m2": 1.74, "asymmetry": 0.33, "Vzz_axis": "along c (towards a neighbouring Ca)", "isotope": "14N", "quadrupole_coupling_size_MHz": 0.858, "highest_NQR_line_MHz": 0.715}}}, "ground_state": {"method": "r²SCAN", "program": "dft", "energy_above_hull_meV_per_atom": 22, "magnetic_order": "none"}, "notes_on_the_results": {"notes": ["By Löwdin's projections, N's p orbital along the axis of Vzz holds 1.39 electrons, and the two across it 1.45 each on average. These counts move charge from anions to cations, so they compare only between sites with like neighbours, and to about 0.03 electron. In our tests an imbalance of under 0.2 electron followed the gradient poorly.", "At Sr1, Sr2, Ca1, Ca2, Sn1 and Sn2, a coarser mesh of k-points may change the gradient by up to a quarter, or by 0.04 × 10²¹ V/m² where it is small.", "The remaining notes are on the crystal's structure and ground state.", "Another structure of this formula, one from OQMD in space group Cmmm too but with its atoms arranged differently, lies 20 meV per atom below the crystal."]}, "run_times": {"this_property": ["r²SCAN single point with electric field gradients, 2 runs (12 atoms): 9 s (288 k-points) and 20 s (640 k-points) on 16 vCPUs.", "r²SCAN single point (12 atoms, 288 k-points): 15 s on 16 vCPUs (Intel Xeon).", "Together these used 12 vCPU-minutes."]}}